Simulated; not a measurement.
{"formula": "Cs2LiTlBi2", "space_group": "Ibam", "property": "Bader charges", "method": {"name": "r²SCAN+rVV10, with Bader's analysis of the density", "program": "our DFT code", "known_error": "In our tests on over 100 crystals, our DFT code's and VASP's mean charges of an element differed by 0.01 e in the median, and by about 0.3 e at most, in perchlorates, where our DFT code's match a calculation with all the electrons."}, "notes": ["A Bader charge is not an oxidation state: in a salt it's usually smaller, and in an alloy it also counts how the atoms share the space.", "Our own script averages the atoms' charges, and gives any maximum of the density on a bond between two like atoms of a non-metal or metalloid to those atoms.", "Electrons between the atoms, as in an electride, count as an atom's unless the density has a maximum there.", "The values leave out spin–orbit coupling."], "caution": "The crystal's structure or ground state is in some doubt; see the notes after the results.", "values": {"mean_charges_e": {"Cs": 0.67, "Li": 0.87, "Tl": 0.01, "Bi": -1.11}, "mean_basin_volumes_Å3": {"Cs": 42.9, "Li": 4.7, "Tl": 30.3, "Bi": 55.8}}, "structure": {"cell": {"a": 7.237, "b": 17.584, "c": 7.331}, "sites": [["Cs", "8j", 0.251, 0.3299, 0], ["Li", "4a", 0, 0, 0.25], ["Tl", "4b", 0.5, 0, 0.25], ["Bi", "8j", 0.2509, 0.0947, 0]], "relaxed_in": "r²SCAN+rVV10", "starting_structure": "a calculated one from the Alexandria database"}, "ground_state": {"method": "r²SCAN+rVV10", "program": "our DFT code", "energy_above_hull_meV_per_atom": 12, "magnetic_order": "none"}, "notes_on_the_results": {"notes": ["The remaining notes are on the crystal's structure and ground state.", "The ground state's bands, in r²SCAN+rVV10, touch or overlap only slightly, and that functional can close a real gap.", "Spin–orbit coupling takes the ground state's density of states at the Fermi level from 0.06 to 0.26 per eV per atom."]}, "run_times": {"this_property": ["Our DFT code, r²SCAN+rVV10 single point with Bader charges (12 atoms, 200 k-points): 18 s on 16 vCPUs (Intel Xeon)."]}}